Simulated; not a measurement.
{"material": "Au(001) on ZnO(11−20) (wurtzite structure)", "family": "metal films on oxides and halides", "design": {"metal": "Au(001)", "substrate": "ZnO(11-20)"}, "interface": "Au(001) on ZnO(11−20) (wurtzite structure)", "metal_structure": "fcc", "model": "A clean film on a clean face, at 0 K. It is strained to a common cell with at least six of its atoms to a layer, and never to a smaller one or a multiple of that, even where the two lattices match, so it usually meets the face at many different sites. The work of adhesion is the work to part them, or twice the metal's surface energy if that is less. The contact angle follows from it by the Young–Dupré equation.", "method": "r²SCAN+rVV10 with PAW at 450 eV, in the DFT code. The learned potential PET-MAD searched for the face's reconstruction and the film's placing, and DFT relaxed the lowest that it found, with the ceramic's lower half held and the film's outer layers rigid. There is no dipole correction. Each material's crystal and surface energy, and an insulator's band edges, were calculated once beforehand, and aren't among this design's timed runs.", "check_against_measurements": {"summary": "The work of adhesion was compared with published wetting, mostly read at second hand (Harding 1970, Ogino 1973, Li 1992, Gladkikh 2015, and others). Nearly all is of liquid drops, whose works were divided by 0.78, the median ratio of the liquids' measured tensions to the calculated surface energies. On 46 pairs, changes were 0.73 J/m² off, against 0.84 for predicting none, but changes of substrate alone were no better than predicting none, and Fe, Co and Ni on silica came out about 1 J/m² too low. So the least change is supported only for a change of metal. A single contact angle, fitted to all pairs, does better, at 0.60. Pairs that reacted in the laboratory were left out, though some are allowed here, such as Ti on MgO. The angle was not scored, and the height and the barrier are unchecked. Three pairs that were found later, on Y₂O₃ and BaTiO₃, were missed by 0.4 to 0.6 J/m², and leave those figures nearly as they are. Only 16 of the listed crystals were compared, so the rest are unchecked, as are films of Sb, Bi and compounds.", "properties": {"work of adhesion": {"bar": "missed, with an error in a change of 0.73 J/m² where at most 0.45 was allowed, and 73% of signs right where 80% were needed", "least_change_taken_as_resolved": "0.8 J/m²"}}, "failed": {"a work of adhesion's change between two substrates": "an error in a change of 0.68 J/m², against a bar of 0.45 and 0.60 for predicting no change"}}, "known_limit": "The work to part is the strained film's, while the metal's surface energy is the unstrained one. The contact angle, the cap on the work of adhesion and any interface energy therefore mix the two, and may be biased where the strain changes the film's area by over 5%, as it does in this cell. The size of that bias wasn't calculated.", "warnings": ["A barrier below about 1 eV may be no barrier at all, since r²SCAN's Fermi level stops near its own conduction edge, which lies up to 0.8 eV below HSE06's."], "work_of_adhesion_J_per_m2": 1.16, "work_to_part_J_per_m2": 1.16, "work_to_part_before_sides_relax_J_per_m2": 1.52, "work_to_part_by_PET_MAD_J_per_m2": 0.7, "given_back_as_sides_relax_J_per_m2": {"film": 0.09, "ceramic": 0.27}, "contact_angle_degrees": 100, "metal_surface_energy_J_per_m2": 1.39, "ceramic_surface_energy_mean_of_both_faces_J_per_m2": 1.36, "first_layer_above_highest_ceramic_atom_angstrom": 2.04, "first_layer_to_nearest_ceramic_atom": {"Au–Zn": {"least_angstrom": 2.55, "mean_angstrom": 2.72, "film_atoms": 13, "film_atoms_near_the_least": 12, "near_means_within_angstrom": 0.35}, "Au–O": {"least_angstrom": 2.24, "mean_angstrom": 2.75, "film_atoms": 13, "film_atoms_near_the_least": 7, "near_means_within_angstrom": 0.35}}, "in_the_top_angstrom_of_a_cell_of_the_bare_face": "2 O and 2 Zn", "area_angstrom2": 116.1, "film_principal_strains": [0.0687, -0.006], "angle_as_laid_between_film_shortest_in_plane_bond_and_face_shortest_repeat_degrees": 35.6, "k_mesh": [3, 2, 1], "electron_barrier_with_HSE06_edges_eV": 0.54, "ceramic_HSE06_gap_on_its_mesh_eV": 2.56, "barrier_range_over_the_middle_atoms_eV": 0.17, "barrier_definition": "The bulk's HSE06 conduction edge, lined up on the electrostatic potential at the slab's middle atoms, less the slab's r²SCAN+rVV10 Fermi level. The range is the span of those atoms' line-ups. That span is between single sites of a thin, relaxed slab, and isn't the mean's error. In 173 test designs the innermost atoms alone moved the mean by at most about 0.25 eV.", "bulk_HSE06_and_r2SCAN_edges_seconds_on_16_CPUs": 14, "structure_relaxed_by_PET_MAD": {"cell_angstrom": [[0.0, 10.391, 0.0], [-11.172, 0.0, 0.0], [0.0, 0.0, 27.331]], "elements": ["Zn", "Zn", "Zn", "Zn", "Zn", "Zn", "Zn", "Zn", "O", "O", "O", "O", "O", "O", "O", "O", "Zn", "Zn", "Zn", "Zn", "Zn", "Zn", "Zn", "Zn", "O", "O", "O", "O", "O", "O", "O", "O", "Zn", "Zn", "Zn", "Zn", "Zn", "Zn", "Zn", "Zn", "O", "O", "O", "O", "O", "O", "O", "O", "Zn", "Zn", "Zn", "Zn", "O", "O", "O", "O", "Zn", "Zn", "Zn", "Zn", "O", "O", "O", "O", "Zn", "Zn", "Zn", "Zn", "O", "O", "O", "O", "Zn", "Zn", "Zn", "Zn", "O", "O", "O", "O", "Zn", "Zn", "Zn", "Zn", "Zn", "Zn", "Zn", "Zn", "O", "O", "O", "O", "O", "O", "O", "O", "Au", "Au", "Au", "Au", "Au", "Au", "Au", "Au", "Au", "Au", "Au", "Au", "Au", "Au", "Au", "Au", "Au", "Au", "Au", "Au", "Au", "Au", "Au", "Au", "Au", "Au", "Au", "Au", "Au", "Au", "Au", "Au", "Au", "Au", "Au", "Au", "Au", "Au", "Au", "Au", "Au", "Au", "Au", "Au", "Au", "Au", "Au", "Au", "Au", "Au", "Au", "Au"], "positions_angstrom": [[-3.511, 5.082, 5.737], [-9.097, 5.082, 5.737], [-3.511, 10.278, 5.737], [-9.097, 10.278, 5.737], [-2.074, 2.484, 5.732], [-7.66, 2.484, 5.732], [-2.074, 7.68, 5.732], [-7.66, 7.68, 5.732], [-3.763, 3.254, 5.5], [-9.349, 3.254, 5.5], [-3.763, 8.45, 5.5], [-9.349, 8.45, 5.5], [-1.825, 0.658, 5.5], [-7.411, 0.658, 5.5], [-1.825, 5.853, 5.5], [-7.411, 5.853, 5.5], [-0.907, 5.218, 7.08], [-6.493, 5.218, 7.08], [-0.907, 0.022, 7.08], [-6.493, 0.022, 7.08], [-4.68, 2.621, 7.082], [-10.267, 2.621, 7.082], [-4.68, 7.816, 7.082], [-10.267, 7.816, 7.082], [-0.948, 3.245, 7.118], [-6.534, 3.245, 7.118], [-0.948, 8.441, 7.118], [-6.534, 8.441, 7.118], [-4.639, 0.648, 7.119], [-10.225, 0.648, 7.119], [-4.639, 5.844, 7.119], [-10.225, 5.844, 7.119], [-3.724, 5.194, 8.748], [-9.31, 5.194, 8.748], [-3.724, 10.389, 8.748], [-9.31, 10.389, 8.748], [-1.862, 2.596, 8.748], [-7.448, 2.596, 8.748], [-1.862, 7.791, 8.748], [-7.448, 7.791, 8.748], [-3.724, 3.222, 8.748], [-9.31, 3.222, 8.748], [-3.724, 8.418, 8.748], [-9.31, 8.418, 8.748], [-1.862, 0.624, 8.748], [-7.448, 0.624, 8.748], [-1.862, 5.82, 8.748], [-7.448, 5.82, 8.748], [-0.945, 5.183, 10.372], [-6.509, 5.191, 10.34], [-0.945, 10.393, 10.365], [-6.508, 10.392, 10.338], [-0.943, 3.208, 10.372], [-6.507, 3.216, 10.361], [-0.942, 8.414, 10.376], [-6.505, 8.415, 10.366], [-4.635, 2.606, 10.359], [-10.249, 2.604, 10.354], [-4.636, 7.784, 10.367], [-10.251, 7.777, 10.359], [-4.648, 0.629, 10.36], [-10.254, 0.626, 10.355], [-4.639, 5.809, 10.382], [-10.247, 5.802, 10.374], [-3.683, 5.212, 12.02], [-9.357, 5.183, 12.019], [-3.706, 0.002, 11.979], [-9.35, -0.039, 11.962], [-3.684, 3.238, 11.986], [-9.312, 3.209, 11.998], [-3.705, 8.422, 12.003], [-9.324, 8.392, 11.996], [-1.822, 2.604, 12.044], [-7.463, 2.595, 11.97], [-1.844, 7.768, 12.002], [-7.47, 7.78, 11.952], [-1.848, 0.619, 12.024], [-7.505, 0.626, 11.942], [-1.821, 5.805, 12.037], [-7.496, 5.82, 11.947], [-0.904, 5.199, 13.688], [-6.435, 5.187, 13.417], [-0.966, 10.305, 13.616], [-6.52, 10.339, 13.44], [-4.731, 2.532, 13.45], [-10.204, 2.457, 13.548], [-4.702, 7.868, 13.583], [-10.141, 7.822, 13.689], [-0.794, 3.276, 13.535], [-6.504, 3.273, 13.511], [-0.87, 8.354, 13.598], [-6.605, 8.415, 13.592], [-4.732, 0.626, 13.494], [-10.272, 0.527, 13.58], [-4.69, 5.923, 13.515], [-10.213, 5.871, 13.639], [-5.099, 16.878, 15.871], [-6.019, 10.579, 15.981], [-7.834, 7.964, 15.509], [-6.742, 14.419, 15.834], [-8.487, 12.141, 15.776], [-10.072, 9.709, 15.648], [-12.631, 7.219, 15.461], [-9.208, 15.788, 15.568], [-11.153, 13.566, 15.888], [-12.99, 11.23, 15.868], [-3.617, 9.008, 15.742], [-13.795, 15.147, 15.794], [-4.181, 12.872, 15.973], [-2.955, 6.908, 17.788], [-3.828, 10.828, 17.886], [-5.638, 8.421, 17.784], [-4.715, 14.903, 17.849], [-6.473, 12.504, 17.879], [-8.153, 10.018, 17.757], [-9.824, 7.664, 17.533], [-7.366, 16.467, 17.692], [-9.071, 14.101, 17.78], [-10.692, 11.594, 17.775], [-12.301, 9.175, 17.656], [-11.558, 15.821, 17.627], [-13.216, 13.292, 17.857], [-5.132, 16.87, 19.78], [-5.991, 10.476, 19.78], [-7.71, 8.078, 19.78], [-6.851, 14.472, 19.78], [-8.57, 12.074, 19.78], [-10.288, 9.676, 19.78], [-12.007, 7.279, 19.78], [-9.429, 16.071, 19.78], [-11.148, 13.673, 19.78], [-12.867, 11.275, 19.78], [-3.413, 8.877, 19.78], [-13.726, 15.272, 19.78], [-4.272, 12.874, 19.78], [-2.983, 6.879, 21.831], [-3.843, 10.875, 21.831], [-5.562, 8.478, 21.831], [-4.702, 14.872, 21.831], [-6.421, 12.474, 21.831], [-8.14, 10.076, 21.831], [-9.859, 7.678, 21.831], [-7.28, 16.471, 21.831], [-8.999, 14.073, 21.831], [-10.718, 11.675, 21.831], [-12.437, 9.277, 21.831], [-11.578, 15.671, 21.831], [-13.296, 13.273, 21.831]]}, "structure_relaxed_by_DFT": {"cell_angstrom": [[0.0, 10.391, 0.0], [-11.172, 0.0, 0.0], [0.0, 0.0, 27.331]], "elements": ["Zn", "Zn", "Zn", "Zn", "Zn", "Zn", "Zn", "Zn", "O", "O", "O", "O", "O", "O", "O", "O", "Zn", "Zn", "Zn", "Zn", "Zn", "Zn", "Zn", "Zn", "O", "O", "O", "O", "O", "O", "O", "O", "Zn", "Zn", "Zn", "Zn", "Zn", "Zn", "Zn", "Zn", "O", "O", "O", "O", "O", "O", "O", "O", "Zn", "Zn", "Zn", "Zn", "O", "O", "O", "O", "Zn", "Zn", "Zn", "Zn", "O", "O", "O", "O", "Zn", "Zn", "Zn", "Zn", "O", "O", "O", "O", "Zn", "Zn", "Zn", "Zn", "O", "O", "O", "O", "Zn", "Zn", "Zn", "Zn", "Zn", "Zn", "Zn", "Zn", "O", "O", "O", "O", "O", "O", "O", "O", "Au", "Au", "Au", "Au", "Au", "Au", "Au", "Au", "Au", "Au", "Au", "Au", "Au", "Au", "Au", "Au", "Au", "Au", "Au", "Au", "Au", "Au", "Au", "Au", "Au", "Au", "Au", "Au", "Au", "Au", "Au", "Au", "Au", "Au", "Au", "Au", "Au", "Au", "Au", "Au", "Au", "Au", "Au", "Au", "Au", "Au", "Au", "Au", "Au", "Au", "Au", "Au"], "positions_angstrom": [[-3.511, 5.082, 5.737], [-9.097, 5.082, 5.737], [-3.511, 10.278, 5.737], [-9.097, 10.278, 5.737], [-2.074, 2.484, 5.732], [-7.66, 2.484, 5.732], [-2.074, 7.68, 5.732], [-7.66, 7.68, 5.732], [-3.763, 3.254, 5.5], [-9.349, 3.254, 5.5], [-3.763, 8.45, 5.5], [-9.349, 8.45, 5.5], [-1.825, 0.658, 5.5], [-7.411, 0.658, 5.5], [-1.825, 5.853, 5.5], [-7.411, 5.853, 5.5], [-0.907, 5.218, 7.08], [-6.493, 5.218, 7.08], [-0.907, 0.022, 7.08], [-6.493, 0.022, 7.08], [-4.68, 2.621, 7.082], [-10.267, 2.621, 7.082], [-4.68, 7.816, 7.082], [-10.267, 7.816, 7.082], [-0.948, 3.245, 7.118], [-6.534, 3.245, 7.118], [-0.948, 8.441, 7.118], [-6.534, 8.441, 7.118], [-4.639, 0.648, 7.119], [-10.225, 0.648, 7.119], [-4.639, 5.844, 7.119], [-10.225, 5.844, 7.119], [-3.724, 5.194, 8.748], [-9.31, 5.194, 8.748], [-3.724, 10.389, 8.748], [-9.31, 10.389, 8.748], [-1.862, 2.596, 8.748], [-7.448, 2.596, 8.748], [-1.862, 7.791, 8.748], [-7.448, 7.791, 8.748], [-3.724, 3.222, 8.748], [-9.31, 3.222, 8.748], [-3.724, 8.418, 8.748], [-9.31, 8.418, 8.748], [-1.862, 0.624, 8.748], [-7.448, 0.624, 8.748], [-1.862, 5.82, 8.748], [-7.448, 5.82, 8.748], [-0.95, 5.179, 10.375], [-6.504, 5.19, 10.342], [-0.948, 10.388, 10.363], [-6.502, 10.394, 10.337], [-0.945, 3.208, 10.363], [-6.502, 3.219, 10.345], [-0.945, 8.414, 10.37], [-6.498, 8.42, 10.348], [-4.633, 2.606, 10.362], [-10.254, 2.601, 10.354], [-4.632, 7.78, 10.369], [-10.259, 7.774, 10.356], [-4.648, 0.633, 10.348], [-10.261, 0.627, 10.339], [-4.638, 5.81, 10.372], [-10.255, 5.803, 10.357], [-3.684, 5.215, 12.022], [-9.363, 5.182, 12.002], [-3.711, 0.006, 11.977], [-9.357, -0.038, 11.949], [-3.677, 3.243, 11.974], [-9.31, 3.212, 11.983], [-3.699, 8.428, 11.989], [-9.324, 8.395, 11.977], [-1.819, 2.6, 12.046], [-7.461, 2.604, 11.957], [-1.838, 7.772, 12.014], [-7.47, 7.784, 11.93], [-1.855, 0.619, 12.007], [-7.517, 0.635, 11.917], [-1.824, 5.811, 12.028], [-7.505, 5.825, 11.93], [-0.909, 5.208, 13.677], [-6.461, 5.207, 13.42], [-0.974, 10.305, 13.594], [-6.542, 10.37, 13.427], [-4.719, 2.548, 13.446], [-10.192, 2.468, 13.545], [-4.709, 7.893, 13.564], [-10.12, 7.833, 13.683], [-0.772, 3.292, 13.503], [-6.487, 3.291, 13.474], [-0.849, 8.366, 13.587], [-6.6, 8.441, 13.546], [-4.753, 0.643, 13.46], [-10.291, 0.542, 13.544], [-4.717, 5.952, 13.476], [-10.23, 5.886, 13.596], [-5.126, 16.908, 15.833], [-6.01, 10.558, 15.928], [-7.874, 7.97, 15.43], [-6.732, 14.45, 15.807], [-8.468, 12.155, 15.714], [-10.093, 9.721, 15.61], [-12.489, 7.199, 15.506], [-9.196, 15.777, 15.517], [-11.127, 13.58, 15.87], [-12.983, 11.24, 15.827], [-3.572, 8.974, 15.687], [-13.797, 15.167, 15.714], [-4.181, 12.886, 15.937], [-2.985, 6.905, 17.713], [-3.826, 10.826, 17.789], [-5.637, 8.438, 17.705], [-4.711, 14.904, 17.756], [-6.462, 12.494, 17.783], [-8.153, 10.017, 17.666], [-9.839, 7.662, 17.458], [-7.379, 16.496, 17.62], [-9.053, 14.091, 17.709], [-10.687, 11.593, 17.7], [-12.318, 9.189, 17.596], [-11.57, 15.838, 17.53], [-13.22, 13.304, 17.766], [-5.136, 16.867, 19.637], [-5.996, 10.473, 19.637], [-7.715, 8.075, 19.637], [-6.855, 14.469, 19.637], [-8.574, 12.071, 19.637], [-10.293, 9.673, 19.637], [-12.012, 7.275, 19.637], [-9.434, 16.068, 19.637], [-11.152, 13.67, 19.637], [-12.871, 11.272, 19.637], [-3.418, 8.874, 19.637], [-13.731, 15.268, 19.637], [-4.277, 12.87, 19.637], [-2.988, 6.876, 21.687], [-3.847, 10.872, 21.687], [-5.566, 8.474, 21.687], [-4.707, 14.869, 21.687], [-6.426, 12.471, 21.687], [-8.144, 10.073, 21.687], [-9.863, 7.675, 21.687], [-7.285, 16.467, 21.687], [-9.004, 14.07, 21.687], [-10.723, 11.672, 21.687], [-12.442, 9.274, 21.687], [-11.582, 15.668, 21.687], [-13.301, 13.27, 21.687]]}, "run_times": ["search of a film's placings with PET-MAD (148 atoms): 92 s on 16 vCPUs (Intel Xeon).", "r²SCAN+rVV10 relaxation of a slab, 5 runs (52 to 148 atoms): 41 to 581 s each on 16 vCPUs (AMD EPYC, Intel Xeon).", "r²SCAN+rVV10 levels of a slab (148 atoms): 137 s on 16 vCPUs (Intel Xeon)."]}